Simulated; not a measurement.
{"material": "NbGa₃ on SiGe(001)", "family": "metallic compounds on silicon and germanium", "design": {"semiconductor": "SiGe", "face": "(001)", "contact": "NbGa3"}, "name": "NbGa₃ on SiGe(001)", "semiconductor": "SiGe", "semiconductor_face": "(001)", "contact": "NbGa3", "contact_structure": "relaxed from COD 8107412", "contact_space_group": "I4/mmm", "spin": "none, so any magnetic order is left out", "terminating_element": null, "segregated_element": null, "method": "Periodic cells of alternating semiconductor and contact, each with two interfaces and its own orientation of the contact, which takes the strain. The learned potential PET-MAD chose each cell's endings and arrangement. Our DFT code then relaxed all but the semiconductor's middle in r²SCAN (PAW, 480 eV). A barrier joins r²SCAN's Fermi level to the bulk's HSE06 band edges through the electrostatic potential in that middle, with spin–orbit coupling in the valence edge. It and the interface energy are means of the cell's two interfaces. The interface energy is against the bulk semiconductor and the strained contact, whose strain energy is the learned potential's, at the chemical potentials given, which are in the middle of any range that is left free, and against the pure element for any added atoms. That with no reservoir has each cell at the potentials that favour it least, of those that the two crystals allow. A relaxation has settled once its forces are under 0.12 eV/Å and the next step promises under 0.03 eV, or once they are under 0.35 eV/Å and two steps have gained under 0.03 eV.", "check_against_measurements": {"summary": "This method failed its comparison with measurements on such contacts. Against published barriers of 12 compound contacts on Si and Ge, half of them sputtered nitrides and most with one reading, it was 0.30 eV off (root mean square). The difference between two contacts was 0.36 eV off, which is worse than the 0.26 eV of predicting none, and had the right sign in only 7 of 18 pairs that differ by 0.2 eV or more. Three of the nitrides, including the worst miss, had an amorphous layer at the interface, which the calculation lacks, but it fails without them too. SiGe and interface energies are unchecked. So these values are this method's, and aren't known to be a real contact's.", "properties": {}}, "notes": ["every interface is clean and at 0 K; the search lets the outer 3 to 4 Å of each crystal mix, which for a reactive metal can take up most or all of the contact, as that may be only 11 Å thick", "the search is short and can miss the lowest arrangement, and the barriers have no image lowering or band bending", "the k-mesh is shifted to leave out the zone's centre, so states at a band's very edge aren't sampled; a negative barrier means that the Fermi level lies in the band, and its size is rough", "VASP supplied the band edges' small steps from the k-mesh to the true extrema, and the spin–orbit shift", "SiGe is an ordered crystal, which stands for the alloy with equal parts"], "electron_barrier_eV": 0.59, "hole_barrier_eV": 0.44, "hse06_band_gap_eV": 1.03, "interface_energy_J_per_m2": 1.22, "interface_energy_with_no_reservoir_J_per_m2": 1.48, "values_are": "means over the cells", "cells_without_a_result": 0, "barrier_standard_error_eV": 0.13, "barrier_standard_error_is": "from these cells' scatter", "chemical_potentials_against_the_elements_eV": {"Si": 0.01, "Ge": 0.01, "Nb": -0.71, "Ga": -0.23}, "cells": [{"contact_face": "(001)", "contact_strains_percent": [3.4, 3.4], "area_angstrom2": 61.5, "formula": "Ga44Ge36Nb12Si32", "electron_barrier_eV": 0.47, "hole_barrier_eV": 0.57, "interface_energy_J_per_m2": 1.32, "k_mesh": [4, 4, 1], "largest_force_eV_per_angstrom": 0.093, "relaxation_settled": true, "thickest_mixed_layer_angstrom": 0.0, "contact_atoms": 56, "contact_atoms_over_3.6_angstrom_from_the_semiconductors": 40, "structure_from_the_learned_potential": {"lattice_angstrom": [[7.841, 0.0, 0.0], [0.0, 7.841, 0.0], [-0.014, 0.007, 38.637]], "species": ["Ga", "Ga", "Ga", "Ga", "Nb", "Nb", "Nb", "Nb", "Ga", "Ga", "Ga", "Ga", "Ga", "Ga", "Ga", "Ga", "Ge", "Ge", "Ge", "Ge", "Si", "Si", "Si", "Si", "Ge", "Ge", "Ge", "Ge", "Si", "Si", "Si", "Si", "Ge", "Ge", "Ge", "Ge", "Si", "Si", "Si", "Si", "Ge", "Ge", "Ge", "Ge", "Si", "Si", "Si", "Si", "Ge", "Ge", "Ge", "Ge", "Si", "Si", "Si", "Si", "Ge", "Ge", "Ge", "Ge", "Si", "Si", "Si", "Si", "Ge", "Ge", "Ge", "Ge", "Si", "Si", "Si", "Si", "Ge", "Ge", "Ge", "Ge", "Si", "Si", "Si", "Si", "Ge", "Ge", "Ge", "Ge", "Ga", "Ga", "Ga", "Ga", "Ga", "Ga", "Ga", "Ga", "Nb", "Nb", "Nb", "Nb", "Ga", "Ga", "Ga", "Ga", "Ga", "Ga", "Ga", "Ga", "Ga", "Ga", "Ga", "Ga", "Nb", "Nb", "Nb", "Nb", "Ga", "Ga", "Ga", "Ga", "Ga", "Ga", "Ga", "Ga", "Ga", "Ga", "Ga", "Ga"], "cartesian_positions_angstrom": [[7.852, 1.967, -14.464], [3.931, 1.967, -14.464], [7.852, 5.887, -14.464], [3.931, 5.887, -14.464], [5.89, 3.927, -14.294], [1.969, 7.848, -14.294], [1.969, 3.927, -14.294], [5.89, 7.848, -14.294], [5.887, 1.965, -12.448], [1.966, 1.965, -12.448], [1.966, 5.886, -12.448], [5.887, 5.886, -12.448], [3.931, 3.922, -12.153], [3.931, 7.843, -12.153], [7.852, 7.843, -12.153], [7.852, 3.922, -12.153], [3.924, 1.959, -10.472], [3.924, 5.88, -10.472], [7.844, 5.88, -10.472], [7.844, 1.959, -10.472], [1.962, 5.885, -9.03], [1.962, 1.964, -9.03], [5.883, 1.964, -9.03], [5.883, 5.885, -9.03], [1.961, 3.923, -7.635], [5.882, 3.923, -7.635], [5.882, 7.844, -7.635], [1.961, 7.844, -7.635], [3.921, 3.922, -6.244], [3.921, 0.001, -6.244], [0.0, 3.922, -6.244], [0.0, 0.001, -6.244], [3.921, 5.881, -4.852], [3.921, 1.96, -4.852], [0.0, 5.881, -4.852], [0.0, 1.96, -4.852], [5.881, 1.96, -3.465], [5.881, 5.881, -3.465], [1.96, 1.96, -3.465], [1.96, 5.881, -3.465], [5.881, 3.921, -2.079], [5.881, 0.0, -2.079], [1.96, 3.921, -2.079], [1.96, 0.0, -2.079], [0.0, 0.0, -0.693], [0.0, 3.921, -0.693], [3.921, 0.0, -0.693], [3.921, 3.921, -0.693], [0.0, 1.96, 0.693], [0.0, 5.881, 0.693], [3.921, 1.96, 0.693], [3.921, 5.881, 0.693], [1.96, 5.881, 2.079], [1.96, 1.96, 2.079], [5.881, 5.881, 2.079], [5.881, 1.96, 2.079], [1.96, 0.0, 3.465], [1.96, 3.921, 3.465], [5.881, 0.0, 3.465], [5.881, 3.921, 3.465], [3.921, 3.921, 4.852], [3.921, 0.0, 4.852], [7.841, 3.921, 4.852], [7.841, 0.0, 4.852], [3.92, 5.88, 6.245], [3.92, 1.959, 6.245], [7.841, 5.88, 6.242], [7.841, 1.959, 6.242], [5.882, 5.877, 7.638], [1.958, 1.956, 7.638], [1.958, 5.877, 7.638], [5.882, 1.956, 7.638], [1.962, 3.915, 9.028], [1.962, 7.836, 9.028], [5.881, 3.915, 9.028], [5.881, 7.836, 9.028], [3.921, 7.834, 10.424], [0.0, 7.834, 10.422], [3.921, 3.914, 10.424], [0.0, 3.914, 10.422], [7.834, 5.875, 11.864], [3.913, 5.875, 11.865], [3.913, 1.954, 11.865], [7.834, 1.954, 11.864], [1.951, 5.892, 13.544], [5.872, 5.892, 13.544], [5.872, 1.971, 13.544], [1.951, 1.971, 13.544], [7.835, 3.932, 13.837], [3.914, 0.011, 13.837], [3.914, 3.932, 13.837], [7.835, 0.011, 13.837], [1.956, 0.01, 15.687], [5.876, 0.01, 15.687], [5.876, 3.931, 15.687], [1.956, 3.931, 15.687], [3.918, 5.889, 15.854], [3.918, 1.969, 15.854], [7.839, 1.969, 15.854], [7.839, 5.889, 15.854], [1.955, 5.894, 17.882], [1.955, 1.973, 17.882], [5.876, 5.894, 17.882], [5.876, 1.973, 17.882], [3.916, 0.014, 17.89], [3.916, 3.935, 17.89], [7.836, 0.014, 17.89], [7.836, 3.935, 17.89], [7.837, 1.976, 20.015], [7.837, 5.896, 20.015], [3.916, 1.976, 20.015], [3.916, 5.896, 20.015], [1.96, 0.014, 20.016], [1.96, 3.935, 20.016], [5.88, 0.014, 20.016], [5.88, 3.935, 20.016], [7.837, 0.014, 22.144], [7.837, 3.935, 22.144], [3.916, 0.014, 22.144], [3.916, 3.935, 22.144], [1.956, 1.976, 22.135], [1.956, 5.896, 22.135], [5.876, 1.976, 22.135], [5.876, 5.896, 22.135]]}, "structure_relaxed_in_r2scan": {"lattice_angstrom": [[7.841, 0.0, 0.0], [0.0, 7.841, 0.0], [-0.01, 0.008, 38.854]], "species": ["Ga", "Ga", "Ga", "Ga", "Nb", "Nb", "Nb", "Nb", "Ga", "Ga", "Ga", "Ga", "Ga", "Ga", "Ga", "Ga", "Ge", "Ge", "Ge", "Ge", "Si", "Si", "Si", "Si", "Ge", "Ge", "Ge", "Ge", "Si", "Si", "Si", "Si", "Ge", "Ge", "Ge", "Ge", "Si", "Si", "Si", "Si", "Ge", "Ge", "Ge", "Ge", "Si", "Si", "Si", "Si", "Ge", "Ge", "Ge", "Ge", "Si", "Si", "Si", "Si", "Ge", "Ge", "Ge", "Ge", "Si", "Si", "Si", "Si", "Ge", "Ge", "Ge", "Ge", "Si", "Si", "Si", "Si", "Ge", "Ge", "Ge", "Ge", "Si", "Si", "Si", "Si", "Ge", "Ge", "Ge", "Ge", "Ga", "Ga", "Ga", "Ga", "Ga", "Ga", "Ga", "Ga", "Nb", "Nb", "Nb", "Nb", "Ga", "Ga", "Ga", "Ga", "Ga", "Ga", "Ga", "Ga", "Ga", "Ga", "Ga", "Ga", "Nb", "Nb", "Nb", "Nb", "Ga", "Ga", "Ga", "Ga", "Ga", "Ga", "Ga", "Ga", "Ga", "Ga", "Ga", "Ga"], "cartesian_positions_angstrom": [[7.846, 1.965, -14.487], [3.926, 1.965, -14.487], [7.846, 5.885, -14.487], [3.926, 5.885, -14.487], [5.886, 3.925, -14.401], [1.966, 7.846, -14.401], [1.965, 3.925, -14.401], [5.886, 7.846, -14.401], [5.886, 1.964, -12.5], [1.965, 1.964, -12.5], [1.965, 5.885, -12.5], [5.886, 5.885, -12.5], [3.926, 3.922, -12.131], [3.926, 7.843, -12.131], [7.846, 7.843, -12.131], [7.846, 3.922, -12.131], [3.923, 1.96, -10.484], [3.923, 5.881, -10.484], [7.844, 5.881, -10.484], [7.844, 1.96, -10.484], [1.962, 5.882, -9.023], [1.962, 1.961, -9.023], [5.883, 1.961, -9.023], [5.883, 5.882, -9.023], [1.961, 3.922, -7.632], [5.882, 3.922, -7.632], [5.882, 7.842, -7.632], [1.961, 7.842, -7.632], [3.921, 3.921, -6.245], [3.921, 0.0, -6.245], [0.001, 3.921, -6.245], [0.001, 0.0, -6.245], [3.921, 5.881, -4.852], [3.921, 1.96, -4.852], [0.0, 5.881, -4.852], [0.0, 1.96, -4.852], [5.881, 1.96, -3.465], [5.881, 5.881, -3.465], [1.96, 1.96, -3.465], [1.96, 5.881, -3.465], [5.881, 3.921, -2.079], [5.881, 0.0, -2.079], [1.96, 3.921, -2.079], [1.96, 0.0, -2.079], [0.0, 0.0, -0.693], [0.0, 3.921, -0.693], [3.921, 0.0, -0.693], [3.921, 3.921, -0.693], [0.0, 1.96, 0.693], [0.0, 5.881, 0.693], [3.921, 1.96, 0.693], [3.921, 5.881, 0.693], [1.96, 5.881, 2.079], [1.96, 1.96, 2.079], [5.881, 5.881, 2.079], [5.881, 1.96, 2.079], [1.96, 0.0, 3.465], [1.96, 3.921, 3.465], [5.881, 0.0, 3.465], [5.881, 3.921, 3.465], [3.921, 3.921, 4.852], [3.921, 0.0, 4.852], [7.841, 3.921, 4.852], [7.841, 0.0, 4.852], [3.92, 5.881, 6.236], [3.92, 1.96, 6.236], [7.84, 5.881, 6.237], [7.84, 1.96, 6.237], [5.88, 5.882, 7.623], [1.96, 1.962, 7.623], [1.96, 5.882, 7.623], [5.88, 1.962, 7.623], [1.959, 3.922, 9.005], [1.959, 7.843, 9.005], [5.88, 3.922, 9.005], [5.88, 7.843, 9.005], [3.919, 7.845, 10.393], [-0.002, 7.845, 10.393], [3.919, 3.924, 10.393], [-0.002, 3.924, 10.393], [7.839, 5.885, 11.85], [3.918, 5.885, 11.85], [3.918, 1.964, 11.85], [7.839, 1.964, 11.85], [1.957, 5.89, 13.49], [5.878, 5.89, 13.49], [5.878, 1.97, 13.49], [1.957, 1.97, 13.49], [7.837, 3.93, 13.856], [3.916, 0.009, 13.856], [3.916, 3.93, 13.856], [7.837, 0.009, 13.856], [1.956, 0.01, 15.754], [5.876, 0.01, 15.754], [5.876, 3.93, 15.754], [1.956, 3.93, 15.754], [3.916, 5.891, 15.843], [3.916, 1.97, 15.843], [7.836, 1.97, 15.843], [7.837, 5.891, 15.843], [1.955, 5.892, 17.96], [1.955, 1.971, 17.96], [5.876, 5.892, 17.96], [5.876, 1.971, 17.96], [3.915, 0.011, 17.948], [3.915, 3.931, 17.948], [7.836, 0.011, 17.948], [7.836, 3.931, 17.948], [7.836, 1.972, 20.101], [7.836, 5.893, 20.101], [3.916, 1.972, 20.101], [3.916, 5.893, 20.101], [1.955, 0.012, 20.1], [1.955, 3.933, 20.1], [5.876, 0.012, 20.1], [5.876, 3.933, 20.1], [7.836, 0.012, 22.243], [7.836, 3.933, 22.243], [3.915, 0.012, 22.243], [3.915, 3.933, 22.243], [1.955, 1.973, 22.256], [1.955, 5.893, 22.256], [5.876, 1.973, 22.256], [5.876, 5.893, 22.256]]}}, {"contact_face": "(001)", "contact_strains_percent": [3.4, 3.4], "area_angstrom2": 76.9, "formula": "Ga55Ge45Nb15Si40", "electron_barrier_eV": 0.72, "hole_barrier_eV": 0.31, "interface_energy_J_per_m2": 1.13, "k_mesh": [4, 4, 1], "largest_force_eV_per_angstrom": 0.071, "relaxation_settled": true, "thickest_mixed_layer_angstrom": 0.0, "contact_atoms": 70, "contact_atoms_over_3.6_angstrom_from_the_semiconductors": 52, "structure_from_the_learned_potential": {"lattice_angstrom": [[3.921, 7.841, 0.0], [-7.841, 3.921, 0.0], [1.774, 2.237, 39.398]], "species": ["Nb", "Ga", "Ga", "Ga", "Ga", "Ga", "Nb", "Nb", "Nb", "Nb", "Ga", "Ga", "Ga", "Ga", "Ga", "Ga", "Ga", "Ga", "Ga", "Ga", "Ge", "Ge", "Ge", "Ge", "Ge", "Si", "Si", "Si", "Si", "Si", "Ge", "Ge", "Ge", "Ge", "Ge", "Si", "Si", "Si", "Si", "Si", "Ge", "Ge", "Ge", "Ge", "Ge", "Si", "Si", "Si", "Si", "Si", "Ge", "Ge", "Ge", "Ge", "Ge", "Si", "Si", "Si", "Si", "Si", "Ge", "Ge", "Ge", "Ge", "Ge", "Si", "Si", "Si", "Si", "Si", "Ge", "Ge", "Ge", "Ge", "Ge", "Si", "Si", "Si", "Si", "Si", "Ge", "Ge", "Ge", "Ge", "Ge", "Si", "Si", "Si", "Si", "Si", "Ge", "Ge", "Ge", "Ge", "Ge", "Si", "Si", "Si", "Si", "Si", "Ge", "Ge", "Ge", "Ge", "Ge", "Ga", "Ga", "Ga", "Ga", "Ga", "Ga", "Ga", "Ga", "Ga", "Ga", "Nb", "Nb", "Nb", "Nb", "Ga", "Ga", "Ga", "Ga", "Ga", "Nb", "Ga", "Ga", "Ga", "Ga", "Ga", "Ga", "Ga", "Ga", "Ga", "Ga", "Nb", "Nb", "Nb", "Nb", "Nb", "Ga", "Ga", "Ga", "Ga", "Ga", "Ga", "Ga", "Ga", "Ga", "Ga", "Ga", "Ga", "Ga", "Ga", "Ga"], "cartesian_positions_angstrom": [[-3.581, 6.425, -14.85], [-3.217, 9.145, -14.746], [-6.319, 6.852, -14.762], [2.328, 8.412, -14.729], [-0.823, 6.081, -14.629], [-3.974, 3.683, -14.658], [-0.448, 8.774, -14.774], [1.888, 5.676, -14.726], [-6.689, 4.058, -14.617], [-1.244, 3.352, -14.579], [-2.432, 5.053, -12.677], [-2.135, 7.654, -12.573], [-5.124, 5.409, -12.693], [-4.752, 7.969, -12.598], [-4.396, 10.657, -12.686], [-1.624, 10.202, -12.649], [-2.822, 2.035, -12.657], [0.707, 7.303, -12.608], [-0.037, 1.756, -12.624], [0.424, 4.415, -12.54], [0.062, 5.907, -10.558], [-3.922, 5.075, -10.406], [-3.908, 2.573, -10.367], [-3.97, 10.586, -10.265], [-0.014, 1.372, -10.215], [-1.931, 5.83, -9.166], [-1.982, 9.898, -9.06], [1.932, 5.958, -9.038], [-5.841, 5.773, -9.013], [-1.982, 1.959, -8.975], [-1.999, 7.834, -7.766], [-5.837, 7.84, -7.723], [-1.878, 3.947, -7.629], [1.859, 7.851, -7.568], [-5.86, 3.906, -7.518], [-0.096, 7.842, -6.241], [-3.862, 3.923, -6.226], [-3.911, 7.841, -6.284], [-0.04, 0.002, -6.227], [0.067, 3.921, -6.255], [-3.921, 1.96, -4.852], [-3.921, 5.881, -4.852], [-3.921, 9.802, -4.852], [0.0, 1.96, -4.852], [0.0, 5.881, -4.852], [1.96, 5.881, -3.465], [-1.96, 1.96, -3.465], [-1.96, 5.881, -3.465], [-1.96, 9.802, -3.465], [-5.881, 5.881, -3.465], [1.96, 7.841, -2.079], [-1.96, 3.921, -2.079], [-1.96, 7.841, -2.079], [-5.881, 3.921, -2.079], [1.96, 3.921, -2.079], [-3.921, 7.841, -0.693], [0.0, 0.0, -0.693], [0.0, 3.921, -0.693], [0.0, 7.841, -0.693], [-3.921, 3.921, -0.693], [-3.921, 9.802, 0.693], [0.0, 1.96, 0.693], [0.0, 5.881, 0.693], [-3.921, 1.96, 0.693], [-3.921, 5.881, 0.693], [-1.96, 5.881, 2.079], [-1.96, 9.802, 2.079], [-5.881, 5.881, 2.079], [1.96, 5.881, 2.079], [-1.96, 1.96, 2.079], [-1.96, 7.841, 3.465], [-5.881, 3.921, 3.465], [1.96, 3.921, 3.465], [1.96, 7.841, 3.465], [-1.96, 3.921, 3.465], [0.0, 3.921, 4.852], [0.0, 7.841, 4.852], [-3.921, 3.921, 4.852], [-3.921, 7.841, 4.852], [0.0, 0.0, 4.852], [0.018, 5.87, 6.248], [-3.912, 1.956, 6.239], [-3.924, 5.884, 6.235], [-3.938, 9.804, 6.251], [-0.006, 1.963, 6.246], [-1.961, 9.84, 7.607], [-1.956, 5.818, 7.607], [-5.883, 5.976, 7.629], [-1.962, 1.89, 7.652], [1.957, 5.865, 7.691], [-1.974, 7.818, 8.9], [-5.874, 4.019, 8.952], [-1.94, 3.838, 9.02], [1.957, 7.794, 9.121], [1.95, 3.95, 9.165], [-3.93, 3.934, 10.362], [-0.113, 7.798, 10.4], [-7.764, 3.942, 10.428], [-3.822, 7.852, 10.443], [-0.059, 3.886, 10.561], [-0.601, 9.809, 11.6], [-3.145, 9.84, 11.65], [-3.315, 5.861, 11.752], [-0.814, 5.88, 11.791], [0.018, 1.891, 11.95], [-1.477, 1.525, 13.93], [-0.211, 9.828, 14.007], [-6.431, 5.159, 13.995], [-3.856, 4.77, 14.038], [-3.535, 7.491, 14.034], [-3.079, 10.262, 14.071], [-0.486, 7.069, 14.076], [1.754, 4.076, 13.959], [2.077, 6.696, 13.994], [-0.849, 4.376, 14.062], [-2.546, 3.194, 15.971], [-1.832, 8.636, 16.0], [3.699, 7.902, 16.113], [-4.96, 6.315, 16.157], [-2.21, 5.918, 16.054], [0.185, 2.772, 16.03], [-5.325, 3.541, 16.117], [-4.59, 9.084, 16.138], [0.957, 8.267, 16.157], [0.531, 5.529, 16.233], [-0.244, 9.846, 18.214], [-6.525, 5.156, 18.256], [-1.024, 4.361, 18.254], [-3.391, 7.484, 18.25], [2.104, 6.699, 18.292], [-3.77, 4.768, 18.244], [1.706, 3.96, 18.293], [-0.642, 7.083, 18.262], [-2.998, 10.245, 18.243], [-1.401, 1.622, 18.238], [0.147, 2.795, 20.412], [-2.21, 5.925, 20.391], [-4.563, 9.064, 20.411], [0.93, 8.289, 20.379], [-5.341, 3.577, 20.366], [-2.595, 3.186, 20.358], [-4.951, 6.32, 20.426], [0.534, 5.54, 20.454], [-1.815, 8.67, 20.35], [3.675, 7.892, 20.398], [-1.437, 1.612, 22.525], [-3.765, 4.743, 22.525], [1.718, 3.967, 22.568], [-0.643, 7.111, 22.53], [-2.978, 10.242, 22.493], [-1.05, 4.362, 22.542], [-3.364, 7.489, 22.521], [2.101, 6.734, 22.552], [-0.239, 9.84, 22.489], [-6.522, 5.138, 22.538]]}, "structure_relaxed_in_r2scan": {"lattice_angstrom": [[3.921, 7.841, 0.0], [-7.841, 3.921, 0.0], [1.783, 2.251, 39.485]], "species": ["Nb", "Ga", "Ga", "Ga", "Ga", "Ga", "Nb", "Nb", "Nb", "Nb", "Ga", "Ga", "Ga", "Ga", "Ga", "Ga", "Ga", "Ga", "Ga", "Ga", "Ge", "Ge", "Ge", "Ge", "Ge", "Si", "Si", "Si", "Si", "Si", "Ge", "Ge", "Ge", "Ge", "Ge", "Si", "Si", "Si", "Si", "Si", "Ge", "Ge", "Ge", "Ge", "Ge", "Si", "Si", "Si", "Si", "Si", "Ge", "Ge", "Ge", "Ge", "Ge", "Si", "Si", "Si", "Si", "Si", "Ge", "Ge", "Ge", "Ge", "Ge", "Si", "Si", "Si", "Si", "Si", "Ge", "Ge", "Ge", "Ge", "Ge", "Si", "Si", "Si", "Si", "Si", "Ge", "Ge", "Ge", "Ge", "Ge", "Si", "Si", "Si", "Si", "Si", "Ge", "Ge", "Ge", "Ge", "Ge", "Si", "Si", "Si", "Si", "Si", "Ge", "Ge", "Ge", "Ge", "Ge", "Ga", "Ga", "Ga", "Ga", "Ga", "Ga", "Ga", "Ga", "Ga", "Ga", "Nb", "Nb", "Nb", "Nb", "Ga", "Ga", "Ga", "Ga", "Ga", "Nb", "Ga", "Ga", "Ga", "Ga", "Ga", "Ga", "Ga", "Ga", "Ga", "Ga", "Nb", "Nb", "Nb", "Nb", "Nb", "Ga", "Ga", "Ga", "Ga", "Ga", "Ga", "Ga", "Ga", "Ga", "Ga", "Ga", "Ga", "Ga", "Ga", "Ga"], "cartesian_positions_angstrom": [[-3.605, 6.412, -14.909], [-3.2, 9.128, -14.752], [-6.343, 6.827, -14.827], [2.304, 8.393, -14.745], [-0.832, 6.069, -14.604], [-3.97, 3.68, -14.624], [-0.459, 8.771, -14.808], [1.902, 5.657, -14.703], [-6.706, 4.051, -14.623], [-1.246, 3.317, -14.61], [-2.446, 5.056, -12.671], [-2.134, 7.619, -12.564], [-5.106, 5.418, -12.674], [-4.779, 7.932, -12.733], [-4.356, 10.634, -12.621], [-1.578, 10.198, -12.676], [-2.795, 1.991, -12.6], [0.713, 7.314, -12.529], [-0.033, 1.754, -12.574], [0.377, 4.384, -12.498], [0.074, 5.893, -10.524], [-3.927, 5.103, -10.355], [-3.911, 2.605, -10.334], [-3.977, 10.591, -10.207], [-0.028, 1.346, -10.152], [-1.926, 5.83, -9.143], [-1.981, 9.892, -9.05], [1.932, 5.944, -9.001], [-5.854, 5.795, -8.986], [-1.99, 1.966, -8.942], [-1.994, 7.834, -7.751], [-5.831, 7.842, -7.69], [-1.878, 3.951, -7.613], [1.857, 7.85, -7.554], [-5.866, 3.907, -7.522], [-0.091, 7.842, -6.23], [-3.866, 3.924, -6.222], [-3.904, 7.84, -6.27], [-0.042, 0.001, -6.222], [0.069, 3.919, -6.244], [-3.921, 1.96, -4.852], [-3.921, 5.881, -4.852], [-3.921, 9.802, -4.852], [0.0, 1.96, -4.852], [0.0, 5.881, -4.852], [1.96, 5.881, -3.465], [-1.96, 1.96, -3.465], [-1.96, 5.881, -3.465], [-1.96, 9.802, -3.465], [-5.881, 5.881, -3.465], [1.96, 7.841, -2.079], [-1.96, 3.921, -2.079], [-1.96, 7.841, -2.079], [-5.881, 3.921, -2.079], [1.96, 3.921, -2.079], [-3.921, 7.841, -0.693], [0.0, 0.0, -0.693], [0.0, 3.921, -0.693], [0.0, 7.841, -0.693], [-3.921, 3.921, -0.693], [-3.921, 9.802, 0.693], [0.0, 1.96, 0.693], [0.0, 5.881, 0.693], [-3.921, 1.96, 0.693], [-3.921, 5.881, 0.693], [-1.96, 5.881, 2.079], [-1.96, 9.802, 2.079], [-5.881, 5.881, 2.079], [1.96, 5.881, 2.079], [-1.96, 1.96, 2.079], [-1.96, 7.841, 3.465], [-5.881, 3.921, 3.465], [1.96, 3.921, 3.465], [1.96, 7.841, 3.465], [-1.96, 3.921, 3.465], [0.0, 3.921, 4.852], [0.0, 7.841, 4.852], [-3.921, 3.921, 4.852], [-3.921, 7.841, 4.852], [0.0, 0.0, 4.852], [0.014, 5.871, 6.241], [-3.918, 1.957, 6.233], [-3.921, 5.886, 6.228], [-3.936, 9.803, 6.244], [-0.006, 1.964, 6.237], [-1.962, 9.838, 7.601], [-1.955, 5.822, 7.599], [-5.881, 5.969, 7.611], [-1.965, 1.889, 7.629], [1.958, 5.86, 7.667], [-1.978, 7.821, 8.899], [-5.876, 4.019, 8.931], [-1.936, 3.837, 8.994], [1.955, 7.79, 9.076], [1.948, 3.945, 9.138], [-3.922, 3.945, 10.32], [-0.093, 7.807, 10.366], [-7.782, 3.942, 10.378], [-3.834, 7.854, 10.428], [-0.058, 3.877, 10.524], [-0.621, 9.823, 11.529], [-3.137, 9.851, 11.583], [-3.281, 5.862, 11.712], [-0.784, 5.88, 11.733], [0.004, 1.876, 11.903], [-1.51, 1.564, 13.869], [-0.215, 9.822, 13.949], [-6.419, 5.152, 13.904], [-3.901, 4.739, 13.973], [-3.536, 7.443, 14.047], [-3.1, 10.224, 13.995], [-0.472, 7.052, 14.048], [1.726, 4.077, 13.935], [2.04, 6.723, 14.11], [-0.833, 4.389, 14.043], [-2.572, 3.188, 15.988], [-1.842, 8.646, 15.992], [3.684, 7.886, 16.078], [-4.961, 6.324, 16.18], [-2.213, 5.912, 15.992], [0.179, 2.778, 15.976], [-5.34, 3.558, 16.114], [-4.605, 9.065, 16.122], [0.934, 8.287, 16.203], [0.521, 5.552, 16.284], [-0.249, 9.855, 18.261], [-6.511, 5.162, 18.271], [-1.031, 4.351, 18.286], [-3.398, 7.501, 18.278], [2.099, 6.703, 18.321], [-3.756, 4.765, 18.265], [1.7, 3.965, 18.315], [-0.67, 7.091, 18.296], [-3.003, 10.25, 18.263], [-1.385, 1.631, 18.259], [0.146, 2.788, 20.454], [-2.213, 5.921, 20.43], [-4.559, 9.069, 20.45], [0.938, 8.288, 20.414], [-5.344, 3.583, 20.4], [-2.598, 3.185, 20.42], [-4.953, 6.323, 20.435], [0.532, 5.536, 20.449], [-1.811, 8.671, 20.406], [3.676, 7.892, 20.428], [-1.432, 1.628, 22.586], [-3.776, 4.743, 22.577], [1.713, 3.965, 22.597], [-0.626, 7.11, 22.572], [-2.974, 10.238, 22.537], [-1.04, 4.384, 22.592], [-3.364, 7.47, 22.56], [2.096, 6.752, 22.601], [-0.237, 9.841, 22.542], [-6.524, 5.134, 22.593]]}}], "notes_on_the_results": {"notes": ["the search could add or remove atoms at the chemical potentials given, as if from a reservoir, and the interface energy includes what that gained; had the two crystals been their only source, with pure elements left over, the same cells would give 1.48 J/m², or less if those elements reacted in turn"]}, "run_times": ["structure search with the learned potential PET-MAD, 2 runs (124 to 155 atoms): 568 to 904 s each on 16 vCPUs (AMD EPYC, Intel Xeon).", "r²SCAN relaxation in our DFT code, 2 runs (124 to 155 atoms): 178 to 196 s each on 16 vCPUs (AMD EPYC).", "r²SCAN single point in our DFT code (124 atoms): 356 s on 16 vCPUs (AMD EPYC).", "r²SCAN single point in our DFT code (155 atoms): 181 s on 60 vCPUs (AMD EPYC)."]}